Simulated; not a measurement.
{"series": "Ions by the loss of SMe from M(NMe2)3(SMe), in the gas", "what_changes": "the central atom, M", "about": "These values are gathered from the members' own records, and the series may have further members that aren't given here. A pair of members is compared in the methods that have both. The methods disagree on it if two put it in opposite orders, each by more than any stated margin, and it's otherwise too close to tell if one is within that margin. Signs are counted likewise. A percentage is null where the mean size is within the margin. Agreement between methods doesn't show that they're right.", "quantities": [{"quantity": "the threshold at 0 K of dissociative attachment, with the electron on what is lost, in eV", "methods_and_checks": ["A threshold is the least energy that an electron has to bring for the parts at rest, with no barrier or resonance calculated, and a negative one means that the step gives out energy. Single points in PySCF, in a triple-zeta basis with diffuse functions (quadruple zeta for CCSD(T)), on ωB97X-D3(BJ) structures, with a shared spin–orbit shift and, unless the value is vertical, zero-point energy. A member may never have been made. Each ion has the lowest form that any start reached. Other isomers weren't searched for, and may lie lower. Thresholds of attachment aren't checked against measurements."], "members": [{"member": "e⁻ + Ti(NMe2)3(SMe) → Ti(NMe2)3 + SMe⁻", "ωB97M-V": 1.44, "PBE0-D3(BJ)": 1.62, "r²SCAN-D4": 1.77, "B2GP-PLYP-D3(BJ)": 1.94}, {"member": "e⁻ + Zr(NMe2)3(SMe) → Zr(NMe2)3 + SMe⁻", "ωB97M-V": 2.05, "PBE0-D3(BJ)": 2.08, "r²SCAN-D4": 2.02, "B2GP-PLYP-D3(BJ)": 2.22}, {"member": "e⁻ + Hf(NMe2)3(SMe) → Hf(NMe2)3 + SMe⁻", "ωB97M-V": 2.34, "PBE0-D3(BJ)": 2.33, "r²SCAN-D4": 2.27, "B2GP-PLYP-D3(BJ)": 2.46}], "agreement": {"margin": 0.05, "all methods": {"on_each_member's_sign": {"agree": 3, "disagree": 0}, "on_each_pair's_order": {"agree": 3, "disagree": 0}}, "PBE0-D3(BJ) against ωB97M-V": {"on_each_member's_sign": {"agree": 3, "disagree": 0}, "on_each_pair's_order": {"agree": 3, "disagree": 0}, "mean_difference": 0.0667, "mean_absolute_difference_as_percent_of_the_mean_size": 3.8, "mean_absolute_difference_in_changes_between_members_as_percent_of_their_mean_size": 21.1}, "r²SCAN-D4 against ωB97M-V": {"on_each_member's_sign": {"agree": 3, "disagree": 0}, "on_each_pair's_order": {"agree": 3, "disagree": 0}, "mean_difference": 0.0767, "mean_absolute_difference_as_percent_of_the_mean_size": 7.4, "mean_absolute_difference_in_changes_between_members_as_percent_of_their_mean_size": 44.4}, "B2GP-PLYP-D3(BJ) against ωB97M-V": {"on_each_member's_sign": {"agree": 3, "disagree": 0}, "on_each_pair's_order": {"agree": 3, "disagree": 0}, "mean_difference": 0.263, "mean_absolute_difference_as_percent_of_the_mean_size": 13.6, "mean_absolute_difference_in_changes_between_members_as_percent_of_their_mean_size": 42.2}}}, {"quantity": "the threshold at 0 K of dissociative ionisation, in eV", "methods_and_checks": ["A threshold is the least energy that an electron has to bring for the parts at rest, with no barrier or resonance calculated, and a negative one means that the step gives out energy. Single points in PySCF, in a triple-zeta basis with diffuse functions (quadruple zeta for CCSD(T)), on ωB97X-D3(BJ) structures, with a shared spin–orbit shift and, unless the value is vertical, zero-point energy. A member may never have been made. Each ion has the lowest form that any start reached. Other isomers weren't searched for, and may lie lower. The check that follows covers only the members that are marked as within it. On 16 measured thresholds of dissociative ionisation (of halomethanes, three hydrides and three carbonyls), ωB97M-V is off by a mean of 0.25 eV (2.1%), which passes the limit of 3% that was set beforehand, as do its trends."], "members": [{"member": "e⁻ + Ti(NMe2)3(SMe) → Ti(NMe2)3⁺ + SMe + 2 e⁻", "ωB97M-V": 8.99, "PBE0-D3(BJ)": 8.92, "r²SCAN-D4": 8.86, "B2GP-PLYP-D3(BJ)": 8.96}, {"member": "e⁻ + Zr(NMe2)3(SMe) → Zr(NMe2)3⁺ + SMe + 2 e⁻", "ωB97M-V": 9.02, "PBE0-D3(BJ)": 8.92, "r²SCAN-D4": 8.87, "B2GP-PLYP-D3(BJ)": 9.02}, {"member": "e⁻ + Hf(NMe2)3(SMe) → Hf(NMe2)3⁺ + SMe + 2 e⁻", "ωB97M-V": 9.37, "PBE0-D3(BJ)": 9.26, "r²SCAN-D4": 9.22, "B2GP-PLYP-D3(BJ)": 9.35}], "agreement": {"margin": 0.05, "all methods": {"on_each_member's_sign": {"agree": 3, "disagree": 0}, "on_each_pair's_order": {"agree": 2, "disagree": 0, "too_close_to_tell": 1}}, "PBE0-D3(BJ) against ωB97M-V": {"on_each_member's_sign": {"agree": 3, "disagree": 0}, "on_each_pair's_order": {"agree": 2, "disagree": 0, "too_close_to_tell": 1}, "mean_difference": -0.0933, "mean_absolute_difference_as_percent_of_the_mean_size": 1.0, "mean_absolute_difference_in_changes_between_members_as_percent_of_their_mean_size": 10.5}, "r²SCAN-D4 against ωB97M-V": {"on_each_member's_sign": {"agree": 3, "disagree": 0}, "on_each_pair's_order": {"agree": 2, "disagree": 0, "too_close_to_tell": 1}, "mean_difference": -0.143, "mean_absolute_difference_as_percent_of_the_mean_size": 1.6, "mean_absolute_difference_in_changes_between_members_as_percent_of_their_mean_size": 5.3}, "B2GP-PLYP-D3(BJ) against ωB97M-V": {"on_each_member's_sign": {"agree": 3, "disagree": 0}, "on_each_pair's_order": {"agree": 2, "disagree": 0, "too_close_to_tell": 1}, "mean_difference": -0.0167, "mean_absolute_difference_as_percent_of_the_mean_size": 0.2, "mean_absolute_difference_in_changes_between_members_as_percent_of_their_mean_size": 7.9}}}, {"quantity": "the threshold at 0 K of dissociative attachment, with the electron on what remains, in eV", "methods_and_checks": ["A threshold is the least energy that an electron has to bring for the parts at rest, with no barrier or resonance calculated, and a negative one means that the step gives out energy. Single points in PySCF, in a triple-zeta basis with diffuse functions (quadruple zeta for CCSD(T)), on ωB97X-D3(BJ) structures, with a shared spin–orbit shift and, unless the value is vertical, zero-point energy. A member may never have been made. Each ion has the lowest form that any start reached. Other isomers weren't searched for, and may lie lower. Thresholds of attachment aren't checked against measurements."], "members": [{"member": "e⁻ + Ti(NMe2)3(SMe) → Ti(NMe2)3⁻ + SMe", "note": "The singlet of Ti(NMe2)3⁻ lies too close to its triplet to be sure of its spin.", "ωB97M-V": 3.2, "PBE0-D3(BJ)": 3.24, "r²SCAN-D4": 3.45, "B2GP-PLYP-D3(BJ)": 3.7}, {"member": "e⁻ + Zr(NMe2)3(SMe) → Zr(NMe2)3⁻ + SMe", "ωB97M-V": 3.77, "PBE0-D3(BJ)": 3.7, "r²SCAN-D4": 3.65, "B2GP-PLYP-D3(BJ)": 3.74}, {"member": "e⁻ + Hf(NMe2)3(SMe) → Hf(NMe2)3⁻ + SMe", "ωB97M-V": 4.03, "PBE0-D3(BJ)": 3.92, "r²SCAN-D4": 3.89, "B2GP-PLYP-D3(BJ)": 3.97}], "agreement": {"margin": 0.05, "all methods": {"on_each_member's_sign": {"agree": 3, "disagree": 0}, "on_each_pair's_order": {"agree": 2, "disagree": 0, "too_close_to_tell": 1}}, "PBE0-D3(BJ) against ωB97M-V": {"on_each_member's_sign": {"agree": 3, "disagree": 0}, "on_each_pair's_order": {"agree": 3, "disagree": 0}, "mean_difference": -0.0467, "mean_absolute_difference_as_percent_of_the_mean_size": 2.0, "mean_absolute_difference_in_changes_between_members_as_percent_of_their_mean_size": 18.1}, "r²SCAN-D4 against ωB97M-V": {"on_each_member's_sign": {"agree": 3, "disagree": 0}, "on_each_pair's_order": {"agree": 3, "disagree": 0}, "mean_difference": -0.00333, "mean_absolute_difference_as_percent_of_the_mean_size": 4.6, "mean_absolute_difference_in_changes_between_members_as_percent_of_their_mean_size": 47.0}, "B2GP-PLYP-D3(BJ) against ωB97M-V": {"on_each_member's_sign": {"agree": 3, "disagree": 0}, "on_each_pair's_order": {"agree": 2, "disagree": 0, "too_close_to_tell": 1}, "mean_difference": 0.137, "mean_absolute_difference_as_percent_of_the_mean_size": 5.4, "mean_absolute_difference_in_changes_between_members_as_percent_of_their_mean_size": 67.5}}}]}